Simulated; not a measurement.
{"formula": "MnSc3Se6", "space_group": "R3", "property": "plasma frequency and Fermi velocity", "method": {"name": "r²SCAN", "program": "The DFT code and BoltzTraP2 26.3.1", "known_error": "In our tests on 28 metals, its plasma frequencies missed the measured ones by 13% in the median and were mostly too high, most of all in the magnets Fe and FeSn, at 1.7 and 2.6 times the measured."}, "notes": ["BoltzTraP2 interpolated the bands from 172 irreducible k-points. The sums over the Fermi surface are at 300 K, without spin–orbit coupling. The plasma frequency is Drude's, unscreened. All electrons are taken to have one mean free path λ, which isn't calculated. Correlations that make electrons heavier are left out.", "These are the figures of the magnetic order that is given, and can change much with that order.", "The remaining notes are on the crystal's structure and ground state.", "Without a U, r²SCAN can turn an insulating sulfide or selenide with moments into a metal, as r²SCAN did GaV₄S₈ in our tests, though most such metals had no gap in HSE06 either.", "r²SCAN can give a metal moments that are too large, or that the real one lacks, and can choose the wrong order."], "caution": "The crystal's structure or ground state is in some doubt; see the notes after the results.", "structure": {"cell": {"a": 6.673, "c": 18.304}, "sites": [["Mn", "3a", 0, 0, 0], ["Sc", "3a", 0, 0, 0.1867], ["Sc", "3a", 0, 0, 0.4995], ["Sc", "3a", 0, 0, 0.6862], ["Se", "9b", 0.003, 0.6917, 0.0912], ["Se", "9b", 0.0109, 0.3539, 0.2602]], "relaxed_in": "r²SCAN", "starting_structure": "a calculated one from the Alexandria database"}, "values": {"plasma_frequency_eV": 1.31, "rms_fermi_velocity_1e5_m_per_s": 1.96, "resistivity_times_mean_free_path_1e-16_ohm_m2": 59.3, "lowest_plasma_frequency_eV": 1.22, "highest_plasma_frequency_eV": 1.47, "resistivity_times_mean_free_path_along_best_axis_1e-16_ohm_m2": 47.9, "resistivity_times_mean_free_path_along_worst_axis_1e-16_ohm_m2": 67.2, "spin_polarisation_of_current_percent": 100}, "ground_state": {"method": "r²SCAN", "program": "dft", "energy_above_hull_meV_per_atom": 92, "magnetic_order": "ferromagnetic"}, "notes_on_the_results": {"notes": ["The plasma frequency is 1.22 eV in the ab plane and 1.47 along c, with a root mean square of 1.31.", "The resistivity times λ is 67.2 × 10⁻¹⁶ Ω m² in the ab plane and 47.9 along c, with a harmonic mean of 59.3.", "The mean plasma frequency is 1.31 eV for the majority spin and 0.04 eV for the minority spin, which add in squares. In these sums the two spins have 0.40 and 0.00 states per eV and atom. With one relaxation time, the current's spin polarisation is 100%, in favour of the majority spin.", "The remaining notes are on the crystal's structure and ground state.", "The Mn ions lie on a symmetry axis and, by a rough count from the net moment, may have their d level partly filled. Uniform strains that split it led to no clearly lower state, but no run started from a Jahn–Teller distortion that alternates from ion to ion. So r²SCAN could have missed a gap that needs such a distortion, or an order of the orbitals or charges."]}, "run_times": {"this_property": ["r²SCAN single point with band energies, 3 runs (10 atoms, 432 k-points, spin-polarised): from 29 s (bands at 60 k-points) to 83 s (bands at 320 k-points) on 16 vCPUs (AMD EPYC), summing to 2.6 min.", "BoltzTraP2, band interpolation and Boltzmann transport, 2 runs (10 atoms, 8 bands): 3 s (60 irreducible k-points) and 3 s (172 irreducible k-points) on 4 vCPUs (AMD EPYC).", "Together these used 42 vCPU-minutes."]}}